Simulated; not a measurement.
{"fragment": "WH2Cp", "formula": "WC5H7", "abbreviations": {"Cp": "cyclopentadienyl, C5H5"}, "face": "W(110)", "about": "Part of a network of reactions for the thermal atomic layer deposition of W on itself. The slab was cut from the crystal at rev-vdW-DF2's lattice (a = 3.172 Å), and is 6.7 Å thick, with its lowest 50% of atoms held. In rev-vdW-DF2's tests of this slab with Cl, CO and an adatom, a finer k-mesh than the energies' moved an energy of adsorption by up to 0.04 eV (2.1%), a wider cell (where the site was the same) by 0.010 eV (0.5%), and more held layers by 0.02 eV (0.8%), where the percentages are of those energies' mean size.", "method": "Plane-wave PAW DFT. rev-vdW-DF2 made the structures and vibrations, from starts that learned potentials proposed, and r²SCAN+rVV10, optB88-vdW and RPBE are single points on those structures. optB88-vdW is close kin to rev-vdW-DF2, so their agreement shows little, and RPBE has no dispersion, so it binds large fragments too weakly. A star marks what is adsorbed. Each fragment is alone in its cell on a clean face, where a film that grows is crowded and rough. Energies are electronic, with no zero-point energy unless they say so. The slab is W64, with its lowest 32 atoms held, in a cell of 1.14 nm² by 25 Å, with a dipole correction. Its k-mesh is 3×3 for structures and 3×3 for energies, which are extrapolated from a Gaussian smearing of 0.2 eV. Each energy had a search for lower electronic states. rev-vdW-DF2's also tested for a magnet, and the other methods have spin only where it found one. Free molecules and solids were relaxed in rev-vdW-DF2 too, in cells and meshes of their own, and each method has one cutoff for them and the slab. Atoms count as bonded within 1.22 times the sum of their covalent radii plus 0.1 Å, and hollows of different stacking aren't told apart. Wavenumbers are with the slab held still, so by the reduced mass the stretch of a bond to one of its atoms is too low, by up to about half where that atom is much the lighter.", "search": "The learned potential PET-MAD relaxed 112 starts, which were made by docking it at random sites. It then tried 96 changes to the lowest. Another learned potential relaxed 144 more starts. DFT relaxed 5 of the proposed structures.", "known_errors": ["Against 9 binding energies of H, O and small molecules on Ru, Rh and Ir, derived from measurements, the mean absolute error was 0.33 eV (29% of the mean size) in rev-vdW-DF2, 0.49 (43%) in r²SCAN+rVV10, 0.33 (29%) in optB88-vdW and 0.29 (25%) in RPBE. In rev-vdW-DF2, all of them were too strong. RPBE's error is mostly that of NH₃ and two alkanes, which it binds too weakly or not at all. In rev-vdW-DF2, 7 differences between them of over 0.2 eV (0.61 on average) were 25% off, and 100% had the right sign. So rev-vdW-DF2 missed our pass mark (0.2 eV and 25%, with differences under 50% off and 85% right in sign). Trends between faces are barely tested. No measured case had a halogen, a precursor or a large ligand, or was on Mo or a compound.", "In all 26 whole reactions that were checked against tabulated enthalpies (of metal halides, carbonyls and RuO₄), all four methods put the way from the gaseous precursor to the film too far uphill, by a mean 1.6 to 1.9 eV a molecule (47% to 57% of the mean size). Their spread doesn't show this error, and how it's shared among the steps is unknown.", "A random 75 early fragments were searched again, about three times as hard and from another seed. In rev-vdW-DF2 that found a state over 0.1 eV lower (3% of a mean formation energy) in 6 of them, by at most 0.8 eV. The larger ones among them had had about 50 to 65 starts on PET-MAD, where later ones have 112."], "first_starts_that_became_something_else_on_PET-MAD": {"WH(Cp)* + H*": 2, "WH(CpH)*": 1, "WH2(cyclo[CCHCHCHCH])* + H*": 1}, "formation_energy_eV": {"reaction": "W(solid) + 5 CH4(g) → WH2(Cp)* + 6.5 H2(g)", "rev-vdW-DF2": 3.35, "r²SCAN+rVV10": 3.68, "optB88-vdW": 3.35, "RPBE": 4.73, "range": "1.38 eV, 37% of their mean size (0.33 eV without RPBE)", "signs": "agree"}, "in_rev-vdW-DF2": {"bonded": "W to 4 W; H to 1 W (×2)", "bonds_to_the_slab_Å": {"W1–W(s)": [2.61, 2.65, 2.84, 3.13], "H12–W(s)": [1.93], "H13–W(s)": [1.89]}, "own_bonds_Å": {"W1–C2": 2.37, "W1–C4": 2.36, "C2–C4": 1.43, "W1–C6": 2.36, "C4–C6": 1.43, "W1–C8": 2.36, "C6–C8": 1.43, "W1–C10": 2.37, "C2–C10": 1.42, "C8–C10": 1.43, "W1–H12": 1.8, "W1–H13": 1.81}, "bader_charge_e": -0.34, "bader_charges_e": {"W1": 0.79, "C2": -0.14, "C4": -0.14, "C6": -0.14, "C8": -0.16, "C10": -0.12}, "work_function_eV": {"clean": 5.02, "with_it": 4.16}, "d_band_centre_of_the_bonded_atoms_when_clean_eV": 0.0, "largest_move_of_a_slab_atom_Å": 0.11, "wavenumbers_cm-1": "40 43 52 75 105 147 303 307 311 354 477 578 582 788 795 802 814 823 870 883 987 995 1041 1049 1100 1193 1239 1311 1338 1349 1403 1408 1502 1531 3124 3133 3141 3147 3157", "poses_and_their_eV_above_it_on_the_structures_mesh": [["W to 4 W; H to 1 W (×2)", 0.0], ["W to 4 W; H to 1 W; H to 2 W", 0.11], ["W to 4 W; H to 2 W; H to 1 W", 0.11], ["W to 4 W; C to 1 W (×2); C to 3 W; H to 1 W (×3)", 0.41]], "structure_Å": "W1 0.00 0.00 2.08; C2 -0.41 0.03 4.41; H3 -0.92 0.88 4.86; C4 -1.03 -1.14 3.87; H5 -2.10 -1.34 3.84; C6 -0.01 -1.99 3.35; H7 -0.16 -2.98 2.92; C8 1.25 -1.34 3.57; H9 2.23 -1.74 3.30; C10 1.00 -0.10 4.22; H11 1.75 0.63 4.50; H12 -1.41 1.13 2.02; H13 1.13 1.41 1.95; W(s) 1.98 -1.33 0.06; W(s) 1.15 1.27 0.06; W(s) -0.76 -1.42 0.02; W(s) -1.64 1.22 0.11"}, "run_times": ["a search for a fragment's poses with the learned potential PET-MAD (77 atoms): 509 s on 16 vCPUs (AMD EPYC).", "relaxations with a learned potential, and not DFT (77 atoms): 16 s on one shared H100.", "rev-vdW-DF2 relaxation of a slab, 6 runs (64 to 77 atoms): 78 to 1,712 s each on 16 vCPUs (AMD EPYC, Intel Xeon).", "rev-vdW-DF2 single point on a slab, with a search for lower electronic states, 3 runs (64 to 77 atoms): 122 to 423 s each on 16 vCPUs (AMD EPYC, Intel Xeon).", "r²SCAN+rVV10 single point on a slab, with a search for lower electronic states, 2 runs (64 to 77 atoms): 151 to 418 s each on 16 vCPUs (AMD EPYC, Intel Xeon).", "optB88-vdW single point on a slab, with a search for lower electronic states, 2 runs (64 to 77 atoms): 45 to 297 s each on 16 vCPUs (AMD EPYC, Intel Xeon).", "RPBE single point on a slab, with a search for lower electronic states, 2 runs (64 to 77 atoms): 29 to 82 s each on 16 vCPUs (AMD EPYC, Intel Xeon).", "rev-vdW-DF2 force constants of an adsorbate by finite differences in the DFT code, 3 runs (77 atoms): 748 to 986 s each on 16 vCPUs (AMD EPYC, Intel Xeon)."]}